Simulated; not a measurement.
{"material": "amorphous SiO₂/largely crystalline HfO₂ with an oxide layer of 50% Ce and 50% Li", "family": "dipole layers between amorphous silica and largely crystalline hafnia", "design": {"dopant": "Li", "codopant": "Ce", "share": 50}, "added_cations_1e14_per_cm2": {"Ce": 3.63, "Li": 3.63}, "method": "Learned potentials made this structure. NEP89 quenched the two films, and PET-MAD relaxed them, and then, with every mass set to 25 u, melted the middle of the stack at 5000 K, held it at 3200 K for 4.5 ps, cooled it to 1400 K in 9 ps and then to 100 K, and relaxed it. r²SCAN at 500 eV (PAW, Γ point, dipole correction) then relaxed it for up to 12 steps, towards 0.12 eV/Å. Atoms tagged 0 stayed where the potentials put them, and those tagged 2 moved as one body. The undoped stacks' and crystalline oxides' values were calculated beforehand in the DFT code, with the same PAW files. A threshold shift is the vacuum step of a blank, which is the same stack with a layer of HfO₂, less this stack's.", "check_against_measurements": "This method missed its check: for six elements, differences between mean shifts were 0.32 V off, where 0.25 was allowed and predicting no change gives 0.44. That supports a large change's direction, and not its size. The other quantities are unchecked. No measured shift was compared for Ce. No measured shift was compared for Li.", "limits": "There is no silicon channel, gate metal or fixed charge, and the layer was put at the interface by hand. The potentials have no explicit long-range electrostatics. PET-MAD's energies favour large dipoles more than r²SCAN's do, so it probably exaggerates differences between layers. The slab's free faces can set its gap. The melt's height is fixed by an assumed volume for each oxide, which the added thickness mostly repeats.", "note": "This is one small glass. Its step scatters from glass to glass by 0.6 to 1.2 V, depending on the layer, so only the mean of many is a prediction. A state's shares are as the DFT code divides it among the atoms, and another division would give other shares.", "zero_of_the_shifts": "The blank only adds HfO₂ to HfO₂, which should shift nothing, yet its vacuum step lies 0.26 ± 0.05 V from that of the stack with no layer, for an unknown cause. So the zero of these shifts is unsure by about that much, and those from the blank were mostly more negative than the measured ones.", "threshold_shift_of_all_cells_V": {"mean": -0.729, "standard_error": 0.064, "cells": 121, "mean_from_the_stack_with_no_layer": -0.467}, "r2SCAN": {"vacuum_step_hafnia_less_silica_eV": -1.586, "slab_gap_eV": 1.767, "highest_filled_state_shares": {"O": 0.95, "Si": 0.0, "Hf": 0.03, "Li": 0.0, "Ce": 0.01}, "lowest_empty_state_shares": {"O": 0.03, "Si": 0.0, "Hf": 0.0, "Li": 0.0, "Ce": 0.97}, "threshold_shift_V": -0.058, "largest_force_left_eV_per_angstrom": 0.103, "dopants": {"Ce": {"effective_coordination_number": 4.63, "oxygen_bond_angstrom": 2.211, "share_of_its_oxygens_on_Si": 0.44, "share_of_its_oxygens_on_Hf": 0.56}, "Li": {"effective_coordination_number": 2.94, "oxygen_bond_angstrom": 1.988, "share_of_its_oxygens_on_Si": 0.42, "share_of_its_oxygens_on_Hf": 0.83}}, "Si_O_Si_bridges": 41, "oxygens_on_one_Si": 14, "O_O_bonds": 0}, "structure_from_the_learned_potentials": {"cell_angstrom": [10.5, 10.5, 28.0], "elements": "O Si Si O O Si Si O O Si O O Si O O O O O Si O O O O O O O O O Si O O Si O O O Si Si O O O Si O O O Si O O Si O O Si Si Si O Si O O O O Si O O Si Si Si O Si Si O O O O O O Hf O Hf Hf O O O O Hf Hf O Hf O O O O O O Hf Hf O O Hf Hf O O Hf O O Hf Hf O O O O Hf Hf O O Hf O O Hf O O O O O Hf O O Hf O Hf O Hf O O O O Hf O O O Hf O O O O Hf O O Li O Ce Ce O O O Ce O Ce O O Li Li O Li", "tags": "011101000001011010001111010101010000000011110111101000111001010111011001112211222121221112221211221122122221111211211122121212111222221211221121111111111111111111", "positions_angstrom": [[0.079, 10.281, 7.474], [7.609, 2.809, 11.419], [7.016, 5.605, 10.59], [0.942, 3.473, 9.64], [1.404, 2.57, 7.271], [6.431, 3.223, 8.881], [5.028, 10.358, 6.839], [2.867, 2.865, 5.16], [10.083, 4.404, 7.494], [9.795, 4.608, 5.883], [2.537, 8.238, 8.243], [7.549, 2.514, 9.82], [1.362, 2.436, 5.649], [1.102, 6.679, 10.152], [4.525, 0.195, 10.752], [9.0, 10.304, 5.315], [7.982, 6.904, 10.349], [5.268, 10.115, 8.418], [1.043, 3.939, 8.07], [8.203, 4.44, 5.532], [8.691, 9.243, 9.172], [0.468, 3.764, 13.008], [0.972, 1.629, 11.613], [0.778, 9.093, 9.953], [4.459, 1.349, 6.535], [10.247, 1.202, 13.924], [0.972, 0.906, 5.259], [4.408, 8.113, 10.053], [0.024, 10.211, 5.837], [3.922, 4.985, 13.982], [4.045, 9.175, 6.306], [3.954, 1.704, 10.329], [6.815, 3.069, 7.315], [0.403, 8.743, 5.316], [2.076, 5.134, 7.676], [9.358, 0.05, 8.527], [3.682, 5.298, 7.898], [0.218, 3.483, 5.122], [10.279, 6.094, 5.433], [7.656, 1.917, 5.196], [4.264, 6.631, 10.686], [1.492, 6.181, 13.685], [7.619, 4.444, 11.569], [2.533, 1.433, 9.534], [0.621, 7.326, 6.056], [3.837, 5.556, 9.518], [6.574, 1.853, 12.202], [5.225, 9.497, 9.92], [6.642, 9.233, 10.654], [2.228, 7.192, 5.845], [3.13, 6.336, 13.606], [4.264, 2.882, 6.006], [7.805, 0.562, 6.06], [8.265, 0.832, 7.606], [10.483, 2.282, 12.716], [5.019, 2.539, 9.398], [6.558, 4.829, 9.218], [6.435, 10.212, 6.056], [4.238, 3.925, 7.264], [7.09, 6.006, 16.478], [4.31, 6.599, 7.144], [3.28, 6.712, 11.985], [3.308, 7.849, 6.854], [1.018, 1.81, 10.008], [1.114, 7.818, 8.979], [10.146, 1.131, 9.483], [7.058, 3.302, 5.744], [8.123, 8.548, 10.539], [5.683, 6.175, 11.295], [5.545, 3.432, 5.127], [0.199, 7.421, 7.64], [9.001, 2.238, 12.028], [2.055, 3.51, 15.539], [9.318, 4.059, 15.191], [4.27, 3.772, 21.352], [0.388, 3.774, 22.826], [3.306, 0.401, 17.149], [3.011, 5.292, 18.838], [5.686, 5.527, 20.869], [3.156, 5.522, 21.064], [2.83, 0.27, 22.875], [4.759, 9.461, 16.556], [6.934, 2.021, 22.452], [10.244, 5.58, 18.334], [8.407, 5.522, 21.064], [6.935, 9.02, 22.453], [8.999, 8.958, 11.828], [9.726, 1.883, 17.002], [8.068, 5.494, 17.702], [8.079, 7.27, 22.876], [5.639, 3.775, 22.824], [5.683, 2.025, 20.867], [3.999, 3.732, 15.518], [1.685, 9.019, 22.454], [9.782, 0.311, 19.246], [4.555, 0.386, 19.091], [1.685, 5.52, 22.455], [4.271, 7.272, 21.354], [2.35, 9.683, 12.551], [2.458, 9.137, 17.856], [1.684, 2.021, 22.452], [0.389, 0.274, 22.826], [1.534, 6.802, 18.552], [9.522, 3.772, 21.352], [9.521, 7.273, 21.353], [0.388, 7.276, 22.828], [0.434, 2.025, 20.869], [3.629, 5.279, 16.953], [0.179, 8.716, 14.234], [6.664, 8.848, 15.906], [8.018, 3.152, 16.244], [3.157, 9.021, 21.064], [7.241, 1.866, 17.893], [8.594, 0.197, 17.615], [8.08, 0.27, 22.875], [9.669, 7.353, 19.208], [0.661, 4.691, 14.867], [4.394, 3.802, 19.281], [2.829, 7.268, 22.877], [3.156, 2.023, 21.063], [4.116, 7.022, 19.148], [8.406, 9.022, 21.064], [0.327, 10.291, 15.27], [2.831, 3.771, 22.878], [1.368, 4.108, 18.483], [9.52, 0.272, 21.351], [6.451, 4.551, 15.994], [5.437, 2.107, 18.738], [7.144, 9.397, 17.8], [4.27, 0.272, 21.351], [5.638, 0.276, 22.825], [0.436, 5.526, 20.87], [8.407, 2.023, 21.062], [5.638, 7.275, 22.828], [0.718, 8.701, 18.773], [0.435, 9.025, 20.868], [8.42, 10.062, 15.573], [6.116, 9.793, 14.126], [6.935, 5.52, 22.454], [5.685, 9.025, 20.869], [7.395, 1.954, 14.908], [5.867, 7.048, 16.856], [8.081, 3.77, 22.877], [0.363, 2.283, 18.7], [4.398, 2.036, 14.472], [3.578, 7.493, 14.652], [7.116, 5.672, 19.453], [2.269, 0.221, 15.409], [3.836, 0.591, 13.261], [0.844, 8.407, 12.008], [7.841, 7.113, 15.513], [4.369, 2.205, 17.065], [0.162, 5.964, 16.422], [7.745, 0.475, 13.484], [10.307, 9.407, 17.111], [3.652, 7.547, 16.832], [1.884, 1.186, 18.257], [9.504, 3.812, 19.237], [9.738, 7.475, 15.526], [5.661, 9.206, 18.977], [3.665, 2.257, 11.796], [1.165, 4.991, 11.032]]}, "structure_after_r2SCAN": {"cell_angstrom": [10.5, 10.5, 28.0], "elements": "O Si Si O O Si Si O O Si O O Si O O O O O Si O O O O O O O O O Si O O Si O O O Si Si O O O Si O O O Si O O Si O O Si Si Si O Si O O O O Si O O Si Si Si O Si Si O O O O O O Hf O Hf Hf O O O O Hf Hf O Hf O O O O O O Hf Hf O O Hf Hf O O Hf O O Hf Hf O O O O Hf Hf O O Hf O O Hf O O O O O Hf O O Hf O Hf O Hf O O O O Hf O O O Hf O O O O Hf O O Li O Ce Ce O O O Ce O Ce O O Li Li O Li", "tags": "011101000001011010001111010101010000000011110111101000111001010111011001112211222121221112221211221122122221111211211122121212111222221211221121111111111111111111", "positions_angstrom": [[0.079, 10.281, 7.474], [7.664, 2.888, 11.358], [7.021, 5.646, 10.565], [0.951, 3.467, 9.632], [1.404, 2.57, 7.271], [6.446, 3.257, 8.867], [5.028, 10.358, 6.839], [2.867, 2.865, 5.16], [10.083, 4.404, 7.494], [9.795, 4.608, 5.883], [2.537, 8.238, 8.243], [7.612, 2.585, 9.769], [1.362, 2.436, 5.649], [1.069, 6.7, 10.145], [4.538, 0.206, 10.732], [9.0, 10.304, 5.315], [7.97, 6.951, 10.332], [5.268, 10.115, 8.418], [1.043, 3.939, 8.07], [8.203, 4.44, 5.532], [8.69, 9.242, 9.158], [0.57, 3.884, 12.793], [1.009, 1.62, 11.561], [0.782, 9.121, 9.908], [4.459, 1.349, 6.535], [10.328, 1.38, 13.862], [0.972, 0.906, 5.259], [4.518, 8.102, 9.939], [0.024, 10.211, 5.837], [3.946, 5.161, 13.828], [4.045, 9.175, 6.306], [3.973, 1.712, 10.286], [6.815, 3.069, 7.315], [0.403, 8.743, 5.316], [2.076, 5.134, 7.676], [9.358, 0.05, 8.527], [3.682, 5.298, 7.898], [0.218, 3.483, 5.122], [10.279, 6.094, 5.433], [7.656, 1.917, 5.196], [4.302, 6.66, 10.622], [1.512, 6.339, 13.534], [7.664, 4.511, 11.539], [2.561, 1.432, 9.482], [0.621, 7.326, 6.056], [3.843, 5.554, 9.51], [6.631, 1.912, 12.114], [5.266, 9.52, 9.91], [6.671, 9.302, 10.68], [2.228, 7.192, 5.845], [3.153, 6.507, 13.473], [4.264, 2.882, 6.006], [7.805, 0.562, 6.06], [8.265, 0.832, 7.606], [10.554, 2.389, 12.608], [5.053, 2.54, 9.375], [6.559, 4.867, 9.196], [6.435, 10.212, 6.056], [4.238, 3.925, 7.264], [7.141, 6.173, 16.26], [4.31, 6.599, 7.144], [3.292, 6.886, 11.869], [3.308, 7.849, 6.854], [1.044, 1.802, 9.958], [1.111, 7.821, 8.963], [10.148, 1.133, 9.475], [7.058, 3.302, 5.744], [8.131, 8.581, 10.539], [5.684, 6.176, 11.29], [5.545, 3.432, 5.127], [0.199, 7.421, 7.64], [9.063, 2.339, 11.954], [2.101, 3.658, 15.38], [9.36, 4.199, 14.927], [4.362, 3.998, 21.144], [0.48, 4.001, 22.619], [3.405, 0.617, 17.003], [3.066, 5.49, 18.642], [5.777, 5.753, 20.662], [3.247, 5.748, 20.856], [2.922, 0.497, 22.667], [4.828, 9.655, 16.368], [7.025, 2.247, 22.245], [10.317, 5.78, 18.134], [8.499, 5.748, 20.857], [7.026, 9.247, 22.245], [9.026, 8.996, 11.808], [9.786, 2.077, 16.801], [8.128, 5.661, 17.475], [8.171, 7.497, 22.668], [5.73, 4.001, 22.617], [5.774, 2.251, 20.659], [4.045, 3.891, 15.351], [1.776, 9.246, 22.246], [9.848, 0.534, 19.044], [4.642, 0.615, 18.889], [1.776, 5.747, 22.247], [4.363, 7.498, 21.146], [2.393, 9.79, 12.473], [2.55, 9.37, 17.73], [1.776, 2.247, 22.245], [0.48, 0.501, 22.618], [1.61, 7.014, 18.304], [9.613, 3.998, 21.145], [9.612, 7.5, 21.145], [0.48, 7.503, 22.621], [0.525, 2.252, 20.661], [3.677, 5.482, 16.762], [0.248, 8.879, 14.124], [6.741, 9.004, 15.756], [8.074, 3.327, 16.033], [3.248, 9.247, 20.857], [7.317, 2.078, 17.7], [8.652, 0.402, 17.423], [8.172, 0.497, 22.667], [9.748, 7.559, 19.002], [0.709, 4.819, 14.68], [4.478, 4.031, 19.079], [2.921, 7.495, 22.669], [3.248, 2.25, 20.856], [4.185, 7.247, 18.93], [8.498, 9.249, 20.857], [0.429, 10.456, 15.153], [2.922, 3.997, 22.67], [1.432, 4.317, 18.306], [9.612, 0.499, 21.144], [6.496, 4.726, 15.772], [5.532, 2.338, 18.553], [7.2, 9.612, 17.637], [4.361, 0.499, 21.144], [5.73, 0.502, 22.617], [0.527, 5.753, 20.662], [8.498, 2.249, 20.855], [5.729, 7.501, 22.62], [0.798, 8.906, 18.595], [0.526, 9.251, 20.661], [8.49, 10.197, 15.412], [6.197, 9.887, 13.968], [7.027, 5.747, 22.246], [5.777, 9.251, 20.662], [7.46, 2.07, 14.763], [5.935, 7.22, 16.669], [8.172, 3.997, 22.669], [0.415, 2.488, 18.497], [4.428, 2.177, 14.371], [3.586, 7.694, 14.48], [7.194, 5.846, 19.237], [2.37, 0.351, 15.26], [3.916, 0.641, 13.208], [0.904, 8.465, 11.955], [7.898, 7.276, 15.299], [4.446, 2.426, 16.909], [0.215, 6.095, 16.213], [7.845, 0.557, 13.344], [10.386, 9.611, 16.958], [3.709, 7.76, 16.674], [1.949, 1.431, 18.034], [9.56, 4.026, 19.027], [9.797, 7.607, 15.298], [5.698, 9.394, 18.771], [3.69, 2.289, 11.741], [1.093, 4.994, 11.059]]}, "run_times": ["melt and quench of 2 cells with the learned potential PET-MAD, 64 runs (162 atoms): 2,129 to 5,358 s each on 4 vCPUs (AMD EPYC, Intel Xeon).", "r²SCAN relaxation, 128 runs (162 atoms): 332 to 5,263 s each on 16 vCPUs (AMD EPYC, Intel Xeon).", "HSE06 single point, 4 runs (162 atoms): 456 to 1,578 s each on 16 vCPUs (AMD EPYC, Intel Xeon)."]}